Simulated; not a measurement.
{"formula": "Sc3Zr2N4", "space_group": "R-3m", "property": "Bader charges", "method": {"name": "r²SCAN, with Bader's analysis of the density", "program": "our DFT code", "known_error": "In our tests on over 100 crystals, our DFT code's and VASP's mean charges of an element differed by 0.01 e in the median, and by about 0.3 e at most, in perchlorates, where our DFT code's match a calculation with all the electrons."}, "notes": ["Sites are numbered by element in the order of the structure's list, and are given only where an element's atoms differ by 0.05 e or more.", "A Bader charge is not an oxidation state: in a salt it's usually smaller, and in an alloy it also counts how the atoms share the space.", "Our own script averages the atoms' charges, and gives any maximum of the density on a bond between two like atoms of a non-metal or metalloid to those atoms.", "Electrons between the atoms, as in an electride, count as an atom's unless the density has a maximum there."], "structure": {"cell": {"a": 3.218, "c": 39.658}, "sites": [["Sc", "3a", 0, 0, 0], ["Sc", "6c", 0, 0, 0.2033], ["Zr", "6c", 0, 0, 0.3998], ["N", "6c", 0, 0, 0.1001], ["N", "6c", 0, 0, 0.3007]], "relaxed_in": "r²SCAN", "starting_structure": "a calculated one, made by putting other elements into a structure from the Materials Project or the Crystallography Open Database and relaxing it with the learned potential PET-OMat"}, "values": {"mean_charges_e": {"Sc": 1.51, "Zr": 2.0, "N": -1.98}, "charges_of_unlike_sites_e": {"Sc1": 1.83, "Sc2": 1.35, "N1": -2.02, "N2": -1.93}, "mean_basin_volumes_Å3": {"Sc": 11.8, "Zr": 11.5, "N": 13.6}, "electrons_outside_the_atoms_per_formula_unit": 0.64}, "ground_state": {"method": "r²SCAN", "program": "our DFT code", "energy_above_hull_meV_per_atom": 61, "magnetic_order": "none"}, "notes_on_the_results": {"notes": ["The density has maxima away from the nuclei, whose 0.64 electrons per formula unit belong to no atom.", "The basins leave out 5% of the cell, where the density is under 0.001 electrons per bohr³ or belongs to no atom."]}, "run_times": {"this_property": ["Our DFT code, r²SCAN single point with Bader charges (9 atoms, 675 k-points): 14 s on 4 vCPUs (AMD EPYC)."]}}